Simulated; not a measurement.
{"formula": "TeSe", "space_group": "P1", "property": "infrared spectrum", "method": {"name": "r²SCAN+rVV10, from the harmonic vibrations at Γ and the Born charges, with the response to a field in r²SCAN", "program": "dft", "known_error": "In our tests of r²SCAN on 200 measured infrared and Raman lines of 41 crystals, half of the frequencies were within 1.6% and nine in ten within 7%, soft ones worst, but no intensity was compared with a measurement."}, "notes": ["By symmetry, the optical modes are 15A, seen in both Raman and infrared spectra.", "The values leave out spin–orbit coupling.", "The remaining notes are on the crystal's structure and ground state.", "Without spin–orbit coupling, a narrow gap in r²SCAN+rVV10 of a compound of Sb, Te, Hg or Tl can be too wide as well as too narrow.", "With spin–orbit coupling a gap in r²SCAN+rVV10 is usually too narrow, so it needn't be nearer the real one than the gap without."], "caution": "Some of these results are doubtful; see the notes after them.", "structure": {"cell": {"a": 4.314, "b": 4.361, "c": 10.987, "alpha": 89.07, "beta": 89.46, "gamma": 61.11}, "sites": [["Te", "1a", 0, 0, 0], ["Te", "1a", 0.0043, 0.9924, 0.5149], ["Te", "1a", 0.7362, 0.7229, 0.336], ["Se", "1a", 0.5047, 0.2229, 0.1666], ["Se", "1a", 0.504, 0.23, 0.6816], ["Se", "1a", 0.734, 0.7725, 0.8357]], "relaxed_in": "r²SCAN+rVV10", "starting_structure": "a calculated one from the Materials Project"}, "values": {"infrared_active_lines": 15, "strongest_line_cm-1": 99, "its_intensity_km_per_mol": 58.0, "total_intensity_km_per_mol": 236, "highest_polar_longitudinal_frequency_cm-1": 204, "lines": [{"frequency_cm-1": 42, "symmetry": "A", "relative_intensity": 4, "raman_active": true, "kinetic_energy": "Te 76%, Se 24%"}, {"frequency_cm-1": 88, "symmetry": "A", "relative_intensity": 4, "raman_active": true, "kinetic_energy": "Te 62%, Se 38%"}, {"frequency_cm-1": 99, "symmetry": "A", "relative_intensity": 100, "raman_active": true, "kinetic_energy": "Te 81%, Se 19%"}, {"frequency_cm-1": 102, "symmetry": "A", "relative_intensity": 43, "raman_active": true, "kinetic_energy": "Te 64%, Se 36%"}, {"frequency_cm-1": 108, "symmetry": "A", "relative_intensity": 42, "raman_active": true, "kinetic_energy": "Se 58%, Te 42%"}, {"frequency_cm-1": 111, "symmetry": "A", "relative_intensity": 84, "raman_active": true, "kinetic_energy": "Se 73%, Te 27%"}, {"frequency_cm-1": 120, "symmetry": "A", "relative_intensity": 65, "raman_active": true, "kinetic_energy": "Se 67%, Te 33%"}, {"frequency_cm-1": 165, "symmetry": "A", "relative_intensity": 13, "raman_active": true, "kinetic_energy": "Se 55%, Te 45%"}, {"frequency_cm-1": 175, "symmetry": "A", "relative_intensity": 42, "raman_active": true, "kinetic_energy": "Se 69%, Te 31%"}, {"frequency_cm-1": 204, "symmetry": "A", "relative_intensity": 3, "raman_active": true, "kinetic_energy": "Se 94%", "motion": "stretches Se–Se"}], "all_absorbing_lines_cm-1": [42, 55, 63, 88, 99, 102, 108, 111, 120, 153, 165, 175, 178, 185, 204], "their_relative_intensities": [4, 3, 0, 4, 100, 43, 42, 84, 65, 0, 13, 42, 1, 3, 3]}, "ground_state": {"method": "r²SCAN+rVV10", "program": "dft", "energy_above_hull_meV_per_atom": 2, "magnetic_order": "none"}, "notes_on_the_results": {"notes": ["The second strongest line, at 111 cm⁻¹, is 84% as strong as the strongest, so a small error could make them change places.", "The Born charges, as means over directions and each element's atoms, are 0.86 for Te and −0.86 for Se.", "The lines are at their harmonic, transverse frequencies. Stability away from Γ wasn't calculated. Only some are described one by one, mostly the strongest. Intensities are areas, averaged over directions and for a mole of the formula as it's written. A relative one has the largest as 100. Only the main shares of the kinetic energy are given. A line with no motion named may still stretch bonds."]}, "run_times": {"this_property": ["r²SCAN+rVV10 finite-difference Γ-point phonons with their ground state (6 atoms, 252 k-points): 15 min on 16 vCPUs (AMD EPYC).", "r²SCAN DFPT permittivity and Born charges with their ground state (6 atoms, 252 k-points, 1,728-point k-mesh for the field's response in a reduced basis): 10 min on 16 vCPUs (AMD EPYC).", "Together these used 6.9 vCPU-hours."]}}